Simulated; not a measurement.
{"formula": "KOsF6", "space_group": "R-3", "property": "magnetic ground state among collinear orders", "method": {"name": "r²SCAN", "program": "dft", "known_error": "On insulators without a U in our tests, it told rightly whether a magnet has a net moment or is an antiferromagnet in 124 of 135, missed measured ordered moments by 0.4 μB on average, and gave an order to 9 of 22 that really have none. Its competing phases and elements may have used one too. Put on one zero, their energies agreed within 0.13 meV per atom in nine of ten, but about one magnetic run in fifty ended in another state."}, "notes": ["The moments are spins alone, and a site's is that within a sphere whose radius is about 0.4 of its atom's shortest bond. That holds only a third to three quarters of a 4d or 5d ion's spin.", "The values with spin–orbit coupling rest on a further run, with no atom moved and the spins started along c. All the others leave it out.", "With spin–orbit coupling a gap in r²SCAN is usually too narrow, so it needn't be nearer the real one than the gap without.", "The magnetic orders were compared without spin–orbit coupling, which is strong on Os, and can change which is lowest."], "caution": "Some of these results are doubtful; see the notes after them.", "values": {"magnetic_order": "antiferromagnetic", "kind_of_order_is_decided_in_this_method": true, "net_moment_μB_per_formula_unit": 0.0, "site_moments_μB": {"Os": [1.42, -1.42], "F": [0.12, -0.12]}, "with_spin_orbit": {"sizes_of_spin_moments_μB": {"Os": 1.37}}, "without_it_on_the_same_k_points": {"sizes_of_spin_moments_μB": {"Os": 1.41}}, "list_of_orders": [{"order": "the ground state's order (spins opposed in all of the Os–Os pairs at 4.94 Å)", "energy_meV_per_magnetic_atom": -1.1}, {"order": "spins opposed in 2/3 of the Os–Os pairs at 4.94 Å", "energy_meV_per_magnetic_atom": -0.7}, {"order": "spins opposed in half of the Os–Os pairs at 4.94 Å", "energy_meV_per_magnetic_atom": -0.5}, {"order": "spins opposed in 1/3 of the Os–Os pairs at 4.94 Å", "energy_meV_per_magnetic_atom": -0.4}, {"order": "parallel spins", "energy_meV_per_magnetic_atom": 0}]}, "structure": {"cell": {"a": 7.423, "c": 7.359}, "sites": [["K", "3a", 0, 0, 0], ["Os", "3b", 0, 0, 0.5], ["F", "18f", 0.0627, 0.2284, 0.6529]], "relaxed_in": "r²SCAN", "starting_structure": "a measured one from the Crystallography Open Database"}, "ground_state": {"method": "r²SCAN", "program": "dft", "energy_above_hull_meV_per_atom": 0}, "notes_on_the_results": {"notes": ["By their coarse meshes of k-points, the list's energies can be several meV off.", "Spins are opposed in all of the Os–Os pairs at 4.94 Å and in none at 6.51 Å. The spins form alternating (001) layers, 2.5 Å apart.", "This is the lowest state found from six collinear starts. The list's distances and energies, per Os, are from rougher runs with fewer k-points, on the structure relaxed from parallel spins. With the full k-points, and relaxed only where that promised a gain, this state lies 1.1 meV per Os below parallel spins. Relaxing this order promised next to no gain, so its structure is the one to which the parallel start relaxed. The list leaves out the state without moments, which lies at +1620.", "Without a U, the gap in r²SCAN of a compound with moments on an open d shell can be several times too narrow."]}}